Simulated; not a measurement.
{"formula": "SrBi2Nb2O9", "space_group": "Cmc2_1", "property": "point defect", "of": {"defect": "O vacancy", "site": ["O", "4a", 0, 0.297, 0.4636]}, "method": {"name": "HSE06 supercell at one k-point, with the atoms held where r²SCAN left them after a search in PBEsol, and corrected for its size", "program": "VASP 6.6.1, with our DFT code for the band gap and the permittivities, and pydefect 0.10.1 for the correction", "known_error": "Seven anion vacancies' levels were 0.5 eV from measured ones on average."}, "notes": ["Charges from +2 to 0 were calculated, in a supercell of 112 atoms whose images lie 11.2 Å apart. There, at one mean-value k-point, away from Γ, VASP relaxed seven defect structures with PBEsol, and then, with r²SCAN, the best at each charge that the defect held. A relaxation stops, often at its first step in the second functional, once it is predicted to gain under 4 meV more in the first or 8 meV in the second, and that gain is counted. One that runs out of steps may have up to 50 meV left. The size correction (after Kumagai and Oba) uses a static permittivity of 49 to 185 by axis. Of three sites it is on the one that is lowest at a charge of +2, by 0.18 and 0.83 eV in PBEsol. Its other charges were started only there, and on another site its levels may differ. Of the five sites that O has, only three were calculated."], "caution": "Some of these results are doubtful; see the notes after them.", "structure": {"cell": {"a": 24.981, "b": 5.573, "c": 5.591}, "sites": [["Sr", "4a", 0, 0.25, 0], ["Bi", "8b", 0.1998, 0.2188, 0.078], ["Nb", "8b", 0.0835, 0.2504, 0.4966], ["O", "4a", 0, 0.297, 0.4636], ["O", "8b", 0.0675, 0.0188, 0.7378], ["O", "8b", 0.0847, 0.4754, 0.1987], ["O", "8b", 0.1567, 0.1833, 0.4613], ["O", "8b", 0.2501, 0.479, 0.2829]], "relaxed_in": "r²SCAN", "starting_structure": "a calculated one from the Materials Project"}, "values": {"stable_charges": null, "transition_levels": null}, "ground_state": {"method": "r²SCAN", "program": "our DFT code", "energy_above_hull_meV_per_atom": 0, "magnetic_order": "none"}, "notes_on_the_results": {"notes": ["VASP then ran HSE06 on four of the defect's structures and on the perfect cell, with the atoms held. Those are the states that were stable in r²SCAN or might become so, and the hybrid hasn't tested any other charge. The valence-band top is the perfect cell's highest level, moved by r²SCAN's step from its k-point to the true top, and the gap of 3.6 eV is HSE06's by our DFT code. These values leave out spin–orbit coupling, which widens the ground state's gap by 0.02 eV.", "Its levels in HSE06 aren't settled, since not every run finished soundly.", "Counting from the valence-band top, the study from r²SCAN's energies, in the same gap, has (+2/+1) at 3.31 eV; (+1/0) not settled.", "These further numbers aren't settled. By HSE06's own states, at +2 and +1, (+2/+1) lies 0.53 eV below the conduction-band bottom.", "The remaining notes are on the crystal's structure and ground state.", "Without spin–orbit coupling, a wide gap in r²SCAN of an oxide of Bi is typically within about 10% of the measured edge of absorption."]}, "run_times": {"this_property": ["Our DFT code, r²SCAN single point (28 atoms, 36 k-points): 16 s on 4 vCPUs (Intel Xeon 6975P-C).", "Our DFT code, HSE06 single point (28 atoms, 36 k-points): 2.2 min on 16 vCPUs (AMD EPYC).", "Our DFT code, HSE06 single point with band energies (28 atoms, 36 k-points, bands at 1 k-point): 3.3 min on 16 vCPUs (AMD EPYC).", "Our DFT code, r²SCAN single point with band energies (28 atoms, 72 k-points, bands at 4 k-points): 15 s on 16 vCPUs (AMD EPYC).", "Our DFT code, r²SCAN DFPT Γ-point phonons, permittivity and Born charges with their ground state (28 atoms, 48 k-points, further k-points of its own for the field's response): 3.0 min on 16 vCPUs (AMD EPYC).", "pydefect, finite-size charge corrections, 13 runs: 2 to 5 s each on 4 vCPUs (AMD EPYC), summing to 41 s.", "Its runs, timed or not, include those on the perfect crystal, and the semilocal search for the defect's structures."]}}